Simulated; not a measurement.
{"formula": "Y2IrPt3Al4", "space_group": "P-4m2", "property": "optical response and colour of a metal", "method": {"name": "r²SCAN", "program": "dft", "known_error": "In our tests on 21 metals, its reflectance near 633 nm missed the measured one by 4 percentage points in the median, but by 19 to 28 in copper, TiN and AuAl₂, and in an earlier test by 38 in VN."}, "notes": ["The spectrum is that of independent particles, without local fields or spin–orbit coupling. The free electrons' damping isn't calculated, but taken as 0.1 eV. The transitions between bands are smeared by 0.1 eV, and their lifetimes, which would smooth peaks and dips, are left out.", "A reflectance is a flat surface's at normal incidence, and the colour is that of its mirror reflection in daylight. They and ε are means over polarisations. The film is free-standing and has that mean ε, and the sunlight is AM1.5G. The sphere is far smaller than the wavelength, and a value for a range is a mean over photon energy.", "The lowest plasmon is taken as the first energy at which ε₁ rises through zero with an ε₂ under 2, or under 5 if that zero is sharp. The strongest peak of energy loss can lie far higher. Over 8 eV ε₁ often grazes zero, so the plasmon can be many eV wide, and another zero could have counted. Its energy hasn't been tested against measurement."], "values": {"unscreened_plasma_energy_of_free_electrons_eV": 4.33, "least_unscreened_plasma_energy_over_polarisations_eV": 3.58, "polarisation_of_plasmon_and_onset": "across c", "lowest_plasmon_eV": 17.33, "interband_onset_eV": null, "reflectance_percent": {"450 nm": 49, "550 nm": 54, "633 nm": 57, "650 nm": 57}, "permittivity_at_633_nm": {"ε1": -3.7, "ε2": 16}, "interband_ε2": {"0.5 eV": 68, "0.75 eV": 39, "1 eV": 31, "1.25 eV": 25, "1.5 eV": 23, "2 eV": 16, "3 eV": 8.1, "5 eV": 7.5}, "plasmonic_quality_−ε1/ε2_at_633_nm": 0.23, "colour_CIELAB": {"L*": 79, "a*": 1, "b*": 6, "C*": 6}, "sunlight_absorbed_by_an_opaque_piece_percent": 39, "daylight_through_a_10_nm_film_percent": 31, "width_of_hyperbolic_range_eV": 0.0, "absorption_of_a_small_sphere_in_water_um2_per_um3": {"400 to 700 nm": 22, "700 to 1350 nm": 5.7}, "mean_interband_ε2_from_800_to_2500_nm": 34}, "structure": {"cell": {"a": 4.186, "c": 10.324}, "sites": [["Y", "2g", 0, 0.5, 0.2436], ["Ir", "1a", 0, 0, 0], ["Pt", "1b", 0.5, 0.5, 0], ["Pt", "2g", 0, 0.5, 0.6359], ["Al", "1c", 0.5, 0.5, 0.5], ["Al", "1d", 0, 0, 0.5], ["Al", "2g", 0, 0.5, 0.8729]], "relaxed_in": "r²SCAN", "starting_structure": "a calculated one from the Alexandria database"}, "ground_state": {"method": "r²SCAN", "program": "dft", "energy_above_hull_meV_per_atom": 15, "magnetic_order": "none"}, "notes_on_the_results": {"notes": ["The free electrons' plasma energy is 4.33 eV (4.7 across c and 3.6 along c). The plasmon is given for light polarised across c, where the crystal conducts best. That polarisation's ε₁ first rises through zero at 3.38 eV, but with an ε₂ of 7.2 that is too damped to count as a plasmon. The lowest zero that is sharp, or has little loss, is the plasmon at 17.33 eV.", "Up to 8 eV, the mean ε₂ of the transitions between bands has a local peak of 9.6 at 3.8 eV. For light polarised across c, the ε₂ of the transitions between bands is already over 1 at 0.3 eV, the lowest energy that is looked at, so no onset is given. A clear window, in which it stays under 1 just above the plasmon, is looked for only where the plasmon lies under 5 eV.", "At 633 nm, by axis, ε is −0.51 + 18i across c and −10 + 13i along c. Depending on the polarisation, it reflects 53% across c and 66% along c, a contrast of 13 points.", "Between 0.5 and 5 eV, a small sphere of it in water absorbs with its most prominent peak at 3.20 eV, where its cross-section for each volume is 41 μm² per μm³ and ε is −2.4 + 6.9i for the polarisation that absorbs most. By 5 eV that cross-section has risen further, to 57. The sphere's plasmon needs ε₁ near −3.5 and a small ε₂.", "From 4.20 eV to 5.37 eV, ε₁ is negative for one polarisation and positive for another, and that is the widest of several such stretches. But to count as hyperbolic it has to be larger in size than ε₂ in both, and no such range is 0.05 eV wide. Within that stretch it comes nearest at 4.72 eV, where ε is 1.1 + 7.4i across c and −1.6 + 7.9i along c."]}, "run_times": {"this_property": ["r²SCAN single point with independent-particle optics (10 atoms, 384 k-points, 192-point k-mesh for the optics, 140 bands, k·p interpolation between the k-points): 89 s on 4 vCPUs (AMD EPYC)."]}}